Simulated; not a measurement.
{"formula": "YZnSn", "space_group": "P6_3/mmc", "property": "surface energy and work function", "of": {"face": "(1 0 -1 4)", "termination": "Zn, with Sn at 0.29 Å beneath it as cut"}, "method": {"name": "r²SCAN on a slab", "program": "dft", "known_error": "In our r²SCAN tests, work functions were 0.2 eV too low on average and up to 0.7 (37 faces of 16 crystals), and five elements' mean surface energies within 21% of measurement; compounds' are untested."}, "notes": ["The surface stress is rough: in our test on one face of a metal, it went from 0.8 to 1.9 N/m with the mesh and the thickness.", "The cut breaks 12.1 Y–Sn (3.17 to 3.38 Å), 12.1 Y–Zn (2.95 to 3.66 Å), 4.0 Zn–Sn (2.68 Å) and 2.0 Zn–Zn (2.87 Å) bonds per nm², for the two new faces together.", "The slab is bare and stoichiometric. A learned potential (PET-OMat) chose its cut and starting positions, from which r²SCAN relaxed it. A reconstruction may have been missed, and no other thickness was tried.", "The values leave out spin–orbit coupling."], "caution": "Some of these results are doubtful; see the notes after them.", "values": {"surface_energy_J_per_m2": 1.04, "work_function_eV": 4.16, "tensile_surface_stress_averaged_over_directions_N_per_m": 1.2, "outer_atoms_move_out_from_slab_middle_A": {"Zn": -0.51}}, "structure": {"cell": {"a": 4.454, "c": 16.166}, "sites": [["Y", "2a", 0, 0, 0], ["Y", "2b", 0, 0, 0.25], ["Zn", "4f", "1/3", "2/3", 0.1611], ["Sn", "4f", "1/3", "2/3", 0.6145]], "relaxed_in": "r²SCAN", "starting_structure": "a calculated one from the Materials Project", "slab": {"atoms": 48, "thickness_A": 11.2, "surface_cell": {"a": 4.45, "b": 22.35, "gamma": 90.0}}}, "ground_state": {"method": "r²SCAN", "program": "dft", "energy_above_hull_meV_per_atom": 0, "magnetic_order": "none"}, "notes_on_the_results": {"notes": ["Relaxing moves Zn atoms by up to 1.1 Å, so the values are of a face that has rearranged, and may no longer end as it was cut."]}, "run_times": {"this_property": ["The learned potential PET-OMat, first guess at the structure, which DFT may not use (12 atoms): 7 s on 4 vCPUs (Intel Xeon).", "The learned potential PET-OMat, screening and relaxations of candidate slabs, 3 runs (at most 112 atoms): from 30 s (1 face) to 5.0 min (14 faces) on 16 vCPUs (AMD EPYC), summing to 6.9 min.", "r²SCAN relaxation in a fixed cell, 5 runs (cell with vacuum): from 17 s (12 atoms, 81 k-points, 5 steps) to 2.2 min (48 atoms, 18 k-points, 6 steps) on 16 vCPUs (AMD EPYC), summing to 6.2 min.", "r²SCAN single point, 8 runs: from 10 s (12 atoms, 845 k-points) to 87 s (36 atoms, 52 k-points, cell with vacuum) on 16 vCPUs (AMD EPYC), summing to 7.0 min.", "r²SCAN single point (12 atoms, 169 k-points, cell with vacuum): 46 s on 4 vCPUs (AMD EPYC).", "Together these used 5.4 vCPU-hours.", "These runs were for 5 cuts of its faces together."]}}